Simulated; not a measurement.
{"formula": "Er2Si2O7", "space_group": "C2/m", "property": "electric field gradients and quadrupole couplings", "method": {"name": "r²SCAN", "program": "our DFT code", "known_error": "In our tests on 74 crystals, 83 quadrupole couplings of various elements lay typically 10% from the measured ones, and within 25% four times in five, though small ones can be far off."}, "notes": ["The gradients are for atoms at rest. Vzz is the tensor's principal value of largest size. A coupling is the size of eQVzz/h, for the isotope's tabulated quadrupole moment Q (Stone, IAEA, INDC(NDS)-0833, 2021). A site's number counts its element's sites in the structure's order.", "Any hyperfine field from the 4f moments of Er is left out.", "The remaining notes are on the crystal's structure and ground state.", "Er is calculated as trivalent, with its 4f electrons held in the core, so their moment and levels are left out. Its PAW file is pslibrary's, regenerated with an added f projector that was set by agreement with VASP.", "The gap in r²SCAN is usually too narrow, but the 4f levels that are left out, above all Pr's and Tb's, can really lie inside a wide gap, and make the real one narrower still."], "structure": {"cell": {"a": 6.809, "b": 8.89, "c": 4.724, "beta": 101.92}, "sites": [["Er", "4g", 0, 0.3069, 0], ["Si", "4i", 0.2195, 0, 0.4122], ["O", "2c", 0, 0, 0.5], ["O", "4i", 0.3826, 0, 0.7155], ["O", "8j", 0.2366, 0.1505, 0.2209]], "relaxed_in": "r²SCAN", "starting_structure": "a calculated one from the Materials Project"}, "values": {"sites": {"Er": {"Vzz_1e21_V_per_m2": null}, "Si": {"Vzz_1e21_V_per_m2": 2.1, "asymmetry": 0.36}, "O1": {"Vzz_1e21_V_per_m2": 9.23, "asymmetry": 0.14, "Vzz_axis": "towards a neighbouring Si", "isotope": "17O", "quadrupole_coupling_size_MHz": 5.71, "highest_NQR_line_MHz": 1.71}, "O2": {"Vzz_1e21_V_per_m2": 5.46, "asymmetry": 0.68, "Vzz_axis": "towards a neighbouring Si", "isotope": "17O", "quadrupole_coupling_size_MHz": 3.38, "highest_NQR_line_MHz": 0.943}, "O3": {"Vzz_1e21_V_per_m2": 4.85, "asymmetry": 0.24, "Vzz_axis": "towards a neighbouring Si", "isotope": "17O", "quadrupole_coupling_size_MHz": 3.0, "highest_NQR_line_MHz": 0.89}}}, "ground_state": {"method": "r²SCAN", "program": "our DFT code", "energy_above_hull_meV_per_atom": 0, "magnetic_order_without_4f_moments": "none"}, "notes_on_the_results": {"notes": ["In 10²¹ V/m², Vzz comes out as +20.2 (asymmetry 0.60) at Er. That isn't given as a value, since the 4f electrons are frozen as a round shell, which leaves out their own gradient.", "By Löwdin's projections, O1's p orbital along the axis of Vzz holds 1.59 electrons, and the two across it 1.82 each on average; O2's p orbital along the axis of Vzz holds 1.62 electrons, and the two across it 1.75 each on average; O3's p orbital along the axis of Vzz holds 1.63 electrons, and the two across it 1.75 each on average. These counts move charge from anions to cations, so they compare only between sites with like neighbours, and to about 0.03 electron. In our tests such counts followed large changes of a gradient, but not always those of about 10%."]}, "run_times": {"this_property": ["Our DFT code, r²SCAN single point with electric field gradients (11 atoms, 288 k-points): 10 s on 4 vCPUs (AMD EPYC).", "Our DFT code, r²SCAN single point (11 atoms, 288 k-points): 15 s on 4 vCPUs (AMD EPYC).", "Together these used 1.7 vCPU-minutes."]}}